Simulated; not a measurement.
{"formula": "TbN", "space_group": "Fm-3m", "property": "the elastic constants, and the bulk, shear and Young's moduli", "method": {"name": "small strains, starting from the crystal as relaxed in SCAN", "program": "VASP 6.6.1", "run_in": "SCAN", "as_run": ["VASP strained the relaxed crystal, in SCAN."], "in_general": "The cell is strained slightly along each independent direction, its atoms are relaxed, and the elastic constants are read from the stresses, in the ground state's own method and magnetic order. The moduli are Hill's means for a dense polycrystal at 0 K. They say how a perfect crystal gives at first, and nothing of when it yields or breaks. Our DFT code, VASP or ABINIT gives the forces and stresses, and our own scripts fit the constants to them. Outside our DFT code they also relax the atoms, and they correct VASP's stress for its cutoff.", "caveats": ["Our PAW files hold the 4f electrons of Tb in the core, as those of a trivalent ion, so its 4f moments and levels are left out unless a method treats that shell by name."]}, "notes": ["VASP strained the relaxed crystal, in SCAN."], "structure": {"cell": {"a": 4.906}, "sites": [["Tb", "4a", 0, 0, 0], ["N", "4b", 0.5, 0.5, 0.5]], "relaxed_in": "SCAN", "starting_structure": "a measured one from the Crystallography Open Database"}, "values": {"bulk_modulus_in_GPa": 178, "shear_modulus_in_GPa": 130, "Young's_modulus_in_GPa": 313}, "notes_on_the_results": {"notes": ["Elastic constants in GPa (atoms relaxed under strains of about 1%): C₁₁ = 356, C₁₂ = 88.7, C₄₄ = 127.", "A polycrystal, by Hill's mean: bulk modulus 178 GPa, shear modulus 130 GPa, Young's modulus 313 GPa, Poisson's ratio 0.21."]}, "run_times": {"this_calculation": ["The learned potential PET-OMat, finite-difference Hessian to precondition DFT's relaxation, 2 runs (2 atoms): 1 s each on 4 vCPUs (Intel Xeon).", "VASP, SCAN relaxation in a fixed cell for the elastic constants, 2 runs (2 atoms, 24×24×24 k-mesh, 1 step): 2.7 to 3.1 min each on 16 vCPUs.", "Together these used 93 vCPU-minutes."]}}